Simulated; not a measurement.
{"formula": "LaNi2GaP", "space_group": "P4/nmm", "property": "optical response and colour of a metal", "method": {"name": "r²SCAN", "program": "dft", "known_error": "In our tests on 21 metals, its reflectance near 633 nm missed the measured one by 4 percentage points in the median, but by 19 to 28 in copper, TiN and AuAl₂, and in an earlier test by 38 in VN."}, "notes": ["The spectrum is that of independent particles, without local fields or spin–orbit coupling. The free electrons' damping isn't calculated, but taken as 0.1 eV. The transitions between bands are smeared by 0.1 eV, and their lifetimes, which would smooth peaks and dips, are left out.", "A reflectance is a flat surface's at normal incidence, and the colour is that of its mirror reflection in daylight. They and ε are means over polarisations. The film is free-standing and has that mean ε, and the sunlight is AM1.5G. The sphere is far smaller than the wavelength, and a value for a range is a mean over photon energy.", "r²SCAN misplaces the f levels of La, so the transitions from or to them are unreliable.", "The lowest plasmon is taken as the first energy at which ε₁ rises through zero with an ε₂ under 2, or under 5 if that zero is sharp. The strongest peak of energy loss can lie far higher. Over 8 eV ε₁ often grazes zero, so the plasmon can be many eV wide, and another zero could have counted. Its energy hasn't been tested against measurement."], "values": {"unscreened_plasma_energy_of_free_electrons_eV": 4.32, "least_unscreened_plasma_energy_over_polarisations_eV": 3.64, "polarisation_of_plasmon_and_onset": "across c", "lowest_plasmon_eV": 14.6, "interband_onset_eV": null, "reflectance_percent": {"450 nm": 41, "550 nm": 44, "633 nm": 46, "650 nm": 48}, "permittivity_at_633_nm": {"ε1": -0.23, "ε2": 12}, "interband_ε2": {"0.5 eV": 75, "0.75 eV": 34, "1 eV": 21, "1.25 eV": 14, "1.5 eV": 14, "2 eV": 12, "3 eV": 11, "5 eV": 9.7}, "plasmonic_quality_−ε1/ε2_at_633_nm": 0.02, "colour_CIELAB": {"L*": 72, "a*": -1, "b*": 2, "C*": 2}, "sunlight_absorbed_by_an_opaque_piece_percent": 45, "daylight_through_a_10_nm_film_percent": 35, "width_of_hyperbolic_range_eV": 0.0, "absorption_of_a_small_sphere_in_water_um2_per_um3": {"400 to 700 nm": 20, "700 to 1350 nm": 7.9}, "mean_interband_ε2_from_800_to_2500_nm": 26}, "structure": {"origin_choice": 2, "cell": {"a": 4.078, "c": 9.692}, "sites": [["La", "2c", 0.25, 0.25, 0.238], ["Ni", "2a", 0.75, 0.25, 0], ["Ni", "2c", 0.25, 0.25, 0.6429], ["Ga", "2b", 0.75, 0.25, 0.5], ["P", "2c", 0.25, 0.25, 0.8766]], "relaxed_in": "r²SCAN", "starting_structure": "a calculated one from the Open Quantum Materials Database"}, "ground_state": {"method": "r²SCAN", "program": "dft", "energy_above_hull_meV_per_atom": 41, "magnetic_order": "none"}, "notes_on_the_results": {"notes": ["The free electrons' plasma energy is 4.32 eV (4.6 across c and 3.6 along c). The plasmon is given for light polarised across c, where the crystal conducts best. That polarisation's ε₁ first rises through zero at 1.35 eV, but with an ε₂ of 14 that is too damped to count as a plasmon. The lowest zero that is sharp, or has little loss, is the plasmon at 14.60 eV.", "Up to 8 eV, the mean ε₂ of the transitions between bands has local peaks of 12 at 4.7 eV and 8.6 at 6.8 eV. For light polarised across c, the ε₂ of the transitions between bands is already over 1 at 0.3 eV, the lowest energy that is looked at, so no onset is given. A clear window, in which it stays under 1 just above the plasmon, is looked for only where the plasmon lies under 5 eV.", "At 633 nm, by axis, ε is 0.40 + 15i across c and −1.5 + 6.5i along c. Depending on the polarisation, it reflects 49% across c and 41% along c, a contrast of 8 points.", "Between 0.5 and 5 eV, a small sphere of it in water absorbs with its most prominent peak at 3.64 eV, where its cross-section for each volume is 37 μm² per μm³ and ε is 1.4 + 6.9i. By 5 eV that cross-section has risen further, to 48. The sphere's plasmon needs ε₁ near −3.5 and a small ε₂.", "From 5.85 eV to 6.89 eV, ε₁ is negative for one polarisation and positive for another, and that is the widest of several such stretches. But to count as hyperbolic it has to be larger in size than ε₂ in both, and no such range is 0.05 eV wide. Within that stretch it comes nearest at 6.67 eV, where ε is 1.6 + 8.0i across c and −1.7 + 8.4i along c."]}, "run_times": {"this_property": ["r²SCAN single point with independent-particle optics (10 atoms, 384 k-points, 192-point k-mesh for the optics, 161 bands, k·p interpolation between the k-points): 82 s on 4 vCPUs (AMD EPYC)."]}}